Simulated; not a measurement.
{"material": "Hf0.5Zr0.5O2 with Mg on 6.25% of the cation sites and compensating vacancies on 3.12% of the O sites, as a (001) film at 0% biaxial strain", "series": ["Hf0.5Zr0.5O2 with n Mg on cation sites and n anion vacancies, in a cell of 32 formula units, as a (001) film at 0% strain: the number n changes", "Hf0.5Zr0.5O2 with 2 X on cation sites and 2 anion vacancies, in a cell of 32 formula units, as a (001) film at 0% strain: the element X changes", "Fluorite oxides with 2 Mg on cation sites and 2 anion vacancies, in a cell of 32 formula units, as a (001) film at 0% strain: the host changes", "Hf0.5Zr0.5O2 with 2 Mg on cation sites and 2 anion vacancies, in a cell of 32 formula units, as a (001) film: the strain changes"], "method": "Plane-wave PAW DFT in our DFT code, with static nuclei, in a neutral periodic cell of 32 formula units, Hf15Zr15Mg2O62. Structures were searched with the learned potential PET-MAD, which also proposed the steps, and relaxed on r²SCAN+rVV10's forces at the k-point (¼, ¼, ¼). Values in r²SCAN, PBEsol and LDA are each relaxed again in that functional, on its own lattice, and HSE06's are single points on the r²SCAN+rVV10 structures. Energies, gaps and charges are taken on four k-points that include Γ, after a search for lower electronic states, which also tries spin in the main method, and in the others if the gap is narrow. A gap is between the last filled and the first empty level there, a defect's included. The smooth cutoff is centred at 570 eV, or 510 eV in HSE06. The film is a bulk cell with no surfaces, whose plane is held at this strain from the same composition's stress-free polar phase (positive is tensile). It can stretch and shear out of that plane. The polar phase's long axis is a, its polar and spacer layers alternate along b, and its polar axis is c. Space groups are those of the pure oxides. Each phase was tested for a plateau by relaxing its atoms further, towards 0.001 eV/Å, and then its cell if they moved, and any fall of over 0.5 meV per formula unit was kept. The cations are in one fixed quasi-random arrangement. Coordinations are Hoppe's effective ones, with their weighted bond lengths. PET-MAD tried each compensating vacancy or guest anion on each site in turn, separately in each stress-free phase. With several such vacancies that reaches only a few of their arrangements, so a phase's lowest one may lie several to tens of meV per formula unit under the one that is given. The search for the tetragonal phase leans against forms in which Hf and Zr lose their eighth bond, and of two searches for a sevenfold phase, one that keeps it whole is preferred to one that half collapses. Each rival phase is clamped to the same plane, in the lowest of the orientations that fit it best. The polar phase has the film's named orientation, and is listed again in its own lowest one, which is the fair match for its rivals. Lattices are in the first one's axes. The orientations that are tried follow the pure phase's shape and symmetry, so with dopants or vacancies an untried one can lie lower. The other methods keep the main one's orientations, which needn't be their lowest, as the functionals differ in how far they favour a denser one. A phase that wasn't found may last in an orientation that fits less well. Two cells' levels are lined up by the mean electrostatic potential at their O atoms. There is no vibrational, surface or interface energy.", "known_errors": ["The checks against measurements give mean differences, for r²SCAN+rVV10 unless another method is named. Our marks were set beforehand. A value's is in brackets, and changes between compositions or stresses have to be within 50% of their size, with 80% going the right way.", "The polar phase's lattice constants, against measured ones of HfO2 with Ce, Y or Zr and of ZrO2: 0.6% off on 16 values (mark 1%). This met our marks.", "The HSE06 gap, against a film of Hf0.5Zr0.5O2: 6% too high on 1 value (mark 10%). This met our marks.", "The tetragonal phase's energy over the monoclinic's at 0 K, against the heats of that change in hot HfO2 and ZrO2: 28% too high on 2 values (mark 30%); the change is 98% off. This missed our marks.", "Whether the dopants with which one lab found a high remanent polarisation (Y, La, Sr, Ba, Nd, Sm and Er) favour polar over monoclinic HfO2, at 6.25%, more than those with a low one (Al, Ga, In, Mg, Co and Ni): 42 of 42 pairs go the right way. This met our marks. The order within either group wasn't tested.", "Which way HfO2's phases move with more Y, Sr, Ba, Mg or Ce, against experiment: 5 of 6 go the right way. This met our marks. The wrong one is Mg's.", "Other dopants weren't checked, nor the effects of vacancies or strain.", "VASP's r²SCAN+rVV10 differs by 6% on 23 energies (of 36 meV per formula unit on average).", "In undoped crystals, on 33 energies (of 47 meV per formula unit on average), the differences from the RPA are 6% for r²SCAN+rVV10, 33% for r²SCAN, 13% for PBEsol, 35% for LDA and 50% for HSE06.", "A doped cell's stress-free phases are searched twice, the second time harder. So a lower form may remain.", "Another quasi-random arrangement of the dopants changed 84 energies between phases by 24% on average, and 28 meV per formula unit at most."], "energy_over_the_polar_phase_meV_per_formula_unit": {"monoclinic (P2₁/c)": {"r²SCAN+rVV10": -32.6, "r²SCAN": -46.1, "PBEsol": -47.9, "LDA": -36.7, "HSE06": -55.5, "methods_agree_on_the_sign": "yes"}, "antipolar orthorhombic (Pbca)": {"r²SCAN+rVV10": -11.4, "r²SCAN": -7.5, "PBEsol": -9.6, "LDA": -12.5, "HSE06": -6.1, "methods_agree_on_the_sign": "yes"}, "tetragonal (P4₂/nmc)": {"r²SCAN+rVV10": 9.1, "r²SCAN": 12.4, "PBEsol": 7.6, "LDA": -2.5, "HSE06": 10.2, "methods_agree_on_the_sign": "no"}, "best-oriented polar": {"r²SCAN+rVV10": 0.0, "r²SCAN": 0.0, "PBEsol": 0.0, "LDA": 0.0, "HSE06": 0.0, "methods_agree_on_the_sign": "too close to tell"}}, "lowest_of_these": {"r²SCAN+rVV10": "monoclinic", "r²SCAN": "monoclinic", "PBEsol": "monoclinic", "LDA": "monoclinic", "HSE06": "monoclinic"}, "changes": {"from": "Hf0.5Zr0.5O2 with Mg on 6.25% of the cation sites and compensating vacancies on 3.12% of the O sites, stress-free", "the monoclinic (P2₁/c) phase's energy over that of the polar phase in the film's named orientation, in meV per formula unit": {"r²SCAN+rVV10": 7.1, "r²SCAN": 8.8, "PBEsol": 6.9, "LDA": 6.2, "HSE06": 10.7, "methods_agree_on_the_sign": "yes"}, "the antipolar orthorhombic (Pbca) phase's energy over that of the polar phase in the film's named orientation, in meV per formula unit": {"r²SCAN+rVV10": 0.3, "r²SCAN": 0.8, "PBEsol": 0.0, "LDA": -0.5, "HSE06": -0.5, "methods_agree_on_the_sign": "too close to tell"}, "the tetragonal (P4₂/nmc) phase's energy over that of the polar phase in the film's named orientation, in meV per formula unit": {"r²SCAN+rVV10": 4.3, "r²SCAN": 5.0, "PBEsol": 4.6, "LDA": 6.7, "HSE06": 3.4, "methods_agree_on_the_sign": "yes"}, "the polar phase's gap, in eV": {"r²SCAN+rVV10": 0.02, "r²SCAN": 0.01, "PBEsol": 0.01, "LDA": 0.03, "HSE06": 0.01, "methods_agree_on_the_sign": "too close to tell"}, "the polar phase's last filled and first empty levels, in eV": {"HSE06": [0.0, 0.01]}}, "phases": {"polar orthorhombic (Pca2₁)": {"search": "PET-MAD relaxed 17 starts, of which 17 kept this phase, and r²SCAN+rVV10 refined 1.", "r²SCAN+rVV10": {"a_b_c_A": [5.22, 5.045, 5.078], "angles_deg": [90.5, 90.3, 90.0], "volume_per_cation_site_A3": 33.43, "by_element": {"Mg": {"coordination": 5.1, "bond_A": 2.075, "bader_charge_e": 1.77}, "Hf": {"coordination": 6.6, "bond_A": 2.123, "bader_charge_e": 2.72}, "Zr": {"coordination": 6.6, "bond_A": 2.141, "bader_charge_e": 2.69}, "O": {"coordination": 3.4, "bond_A": 2.129, "bader_charge_e": -1.37}}, "mean_anion_shifts_from_fluorite_A": {"tetragonal_along_a": 0.313, "polar_along_c": 0.242, "antipolar_along_c": 0.248}, "mean_stress_in_the_plane_GPa": 0.1, "rms_shift_from_the_pure_phase_A": 0.15}, "r²SCAN": {"a_b_c_A": [5.236, 5.056, 5.091], "angles_deg": [90.4, 90.3, 90.0]}, "PBEsol": {"a_b_c_A": [5.214, 5.04, 5.071], "angles_deg": [90.4, 90.3, 90.0]}, "LDA": {"a_b_c_A": [5.167, 5.002, 5.03], "angles_deg": [90.5, 90.3, 90.0]}, "gap_eV": {"r²SCAN+rVV10": 4.26, "r²SCAN": 4.3, "PBEsol": 3.78, "LDA": 3.8, "HSE06": 5.38}, "lowest_sites_found": [{"what": "anion vacancy", "bonded_sites": ["Hf", "Mg", "Zr"], "nearest_dopant_A": 2.2, "nearest_vacancy_A": 3.0}, {"what": "anion vacancy", "bonded_sites": ["Hf", "Mg", "Zr"], "nearest_dopant_A": 2.0, "nearest_vacancy_A": 3.0}]}, "monoclinic (P2₁/c)": {"search": "PET-MAD relaxed 20 starts, of which 20 kept this phase, and r²SCAN+rVV10 refined 4.", "r²SCAN+rVV10": {"a_b_c_A": [5.22, 5.045, 5.28], "angles_deg": [98.7, 89.9, 90.0], "volume_per_cation_site_A3": 34.37, "by_element": {"Mg": {"coordination": 5.7, "bond_A": 2.105, "bader_charge_e": 1.77}, "Hf": {"coordination": 6.6, "bond_A": 2.119, "bader_charge_e": 2.71}, "Zr": {"coordination": 6.5, "bond_A": 2.132, "bader_charge_e": 2.67}, "O": {"coordination": 3.4, "bond_A": 2.126, "bader_charge_e": -1.36}}, "mean_stress_in_the_plane_GPa": -0.7}, "r²SCAN": {"a_b_c_A": [5.236, 5.056, 5.299], "angles_deg": [98.8, 89.9, 90.0]}, "PBEsol": {"a_b_c_A": [5.214, 5.04, 5.28], "angles_deg": [98.9, 89.9, 90.0]}, "LDA": {"a_b_c_A": [5.167, 5.002, 5.235], "angles_deg": [99.0, 89.9, 90.0]}, "gap_eV": {"r²SCAN+rVV10": 4.14, "r²SCAN": 4.18, "PBEsol": 3.68, "LDA": 3.66, "HSE06": 5.27}, "last_filled_and_first_empty_levels'_shifts_from_the_polar_phase_eV": {"HSE06": [-0.07, -0.19]}, "lowest_sites_found": [{"what": "anion vacancy", "bonded_sites": ["Hf", "Mg", "Zr"], "nearest_dopant_A": 2.0, "nearest_vacancy_A": 6.1}, {"what": "anion vacancy", "bonded_sites": ["Hf", "Mg", "Zr"], "nearest_dopant_A": 2.0, "nearest_vacancy_A": 6.1}]}, "antipolar orthorhombic (Pbca)": {"search": "PET-MAD relaxed 19 starts, of which 19 kept this phase, and r²SCAN+rVV10 refined 2.", "r²SCAN+rVV10": {"a_b_c_A": [5.22, 5.045, 5.073], "angles_deg": [90.7, 89.2, 90.0], "volume_per_cation_site_A3": 33.4, "by_element": {"Mg": {"coordination": 5.5, "bond_A": 2.121, "bader_charge_e": 1.77}, "Hf": {"coordination": 6.7, "bond_A": 2.13, "bader_charge_e": 2.73}, "Zr": {"coordination": 6.7, "bond_A": 2.148, "bader_charge_e": 2.69}, "O": {"coordination": 3.4, "bond_A": 2.138, "bader_charge_e": -1.37}}, "mean_stress_in_the_plane_GPa": 2.3}, "r²SCAN": {"a_b_c_A": [5.236, 5.056, 5.086], "angles_deg": [90.6, 89.2, 90.0]}, "PBEsol": {"a_b_c_A": [5.214, 5.04, 5.067], "angles_deg": [90.7, 89.1, 90.0]}, "LDA": {"a_b_c_A": [5.167, 5.002, 5.025], "angles_deg": [90.7, 89.1, 90.0]}, "gap_eV": {"r²SCAN+rVV10": 4.22, "r²SCAN": 4.22, "PBEsol": 3.72, "LDA": 3.73, "HSE06": 5.35}, "last_filled_and_first_empty_levels'_shifts_from_the_polar_phase_eV": {"HSE06": [-0.06, -0.1]}, "lowest_sites_found": [{"what": "anion vacancy", "bonded_sites": ["Mg", "Zr", "Zr"], "nearest_dopant_A": 2.1, "nearest_vacancy_A": 4.7}, {"what": "anion vacancy", "bonded_sites": ["Hf", "Mg", "Zr"], "nearest_dopant_A": 2.0, "nearest_vacancy_A": 4.7}]}, "tetragonal (P4₂/nmc)": {"search": "PET-MAD relaxed 17 starts, of which 17 kept this phase, and r²SCAN+rVV10 refined 2.", "r²SCAN+rVV10": {"a_b_c_A": [5.22, 5.045, 5.061], "angles_deg": [91.2, 90.2, 90.0], "volume_per_cation_site_A3": 33.31, "by_element": {"Mg": {"coordination": 4.9, "bond_A": 2.049, "bader_charge_e": 1.77}, "Hf": {"coordination": 6.4, "bond_A": 2.124, "bader_charge_e": 2.72}, "Zr": {"coordination": 6.8, "bond_A": 2.158, "bader_charge_e": 2.69}, "O": {"coordination": 3.4, "bond_A": 2.137, "bader_charge_e": -1.37}}, "mean_stress_in_the_plane_GPa": 1.5, "rms_shift_from_the_pure_phase_A": 0.25, "share_of_Hf_and_Zr_with_eight_bonds_of_those_that_vacancies_allow": 0.71}, "r²SCAN": {"a_b_c_A": [5.236, 5.056, 5.077], "angles_deg": [91.2, 90.4, 90.0]}, "PBEsol": {"a_b_c_A": [5.214, 5.04, 5.055], "angles_deg": [91.3, 90.2, 90.0]}, "LDA": {"a_b_c_A": [5.167, 5.002, 5.011], "angles_deg": [91.3, 90.3, 90.0]}, "gap_eV": {"r²SCAN+rVV10": 4.62, "r²SCAN": 4.6, "PBEsol": 4.11, "LDA": 4.1, "HSE06": 5.78}, "last_filled_and_first_empty_levels'_shifts_from_the_polar_phase_eV": {"HSE06": [-0.11, 0.28]}, "lowest_sites_found": [{"what": "anion vacancy", "bonded_sites": ["Hf", "Mg", "Zr", "Zr"], "nearest_dopant_A": 2.1, "nearest_vacancy_A": 5.7}, {"what": "anion vacancy", "bonded_sites": ["Hf", "Hf", "Mg", "Zr"], "nearest_dopant_A": 2.1, "nearest_vacancy_A": 5.7}]}, "best-oriented polar": {"search": "PET-MAD relaxed 19 starts, of which 19 kept this phase, and r²SCAN+rVV10 refined 2.", "r²SCAN+rVV10": {"a_b_c_A": [5.22, 5.045, 5.078], "angles_deg": [90.4, 90.3, 90.0], "volume_per_cation_site_A3": 33.43, "by_element": {"Mg": {"coordination": 5.1, "bond_A": 2.075, "bader_charge_e": 1.77}, "Hf": {"coordination": 6.6, "bond_A": 2.123, "bader_charge_e": 2.72}, "Zr": {"coordination": 6.6, "bond_A": 2.141, "bader_charge_e": 2.69}, "O": {"coordination": 3.4, "bond_A": 2.129, "bader_charge_e": -1.37}}, "mean_stress_in_the_plane_GPa": 0.1}, "r²SCAN": {"a_b_c_A": [5.236, 5.056, 5.091], "angles_deg": [90.4, 90.3, 90.0]}, "PBEsol": {"a_b_c_A": [5.214, 5.04, 5.071], "angles_deg": [90.4, 90.3, 90.0]}, "LDA": {"a_b_c_A": [5.167, 5.002, 5.03], "angles_deg": [90.5, 90.3, 90.0]}, "gap_eV": {"r²SCAN+rVV10": 4.26, "r²SCAN": 4.3, "PBEsol": 3.79, "LDA": 3.8, "HSE06": 5.38}, "last_filled_and_first_empty_levels'_shifts_from_the_polar_phase_eV": {"HSE06": [0.0, 0.0]}}, "non-polar orthorhombic (Pbcn)": {"not_found": "It wasn't found without stress, so it wasn't tried as a film."}}, "r²SCAN+rVV10_structure_of_the_polar_phase": {"cell_A": [[10.44, 0.0, 0.0], [0.0, 10.091, 0.0], [-0.055, -0.08, 10.155]], "fractional_positions": {"Mg": "0.0200 0.0407 0.9887; 0.2372 0.4913 0.2687", "Hf": "0.0167 0.0096 0.4928; 0.9846 0.2413 0.7481; 0.0184 0.5018 0.5001; 0.9753 0.7213 0.2603; 0.2677 0.2427 0.5044; 0.2634 0.7368 0.4888; 0.4847 0.2462 0.2519; 0.4846 0.2413 0.7508; 0.5072 0.5106 0.9993; 0.5151 0.5100 0.5002; 0.4760 0.7356 0.2472; 0.7377 0.0123 0.7461; 0.7691 0.2413 0.9983; 0.7671 0.2400 0.4969; 0.7477 0.7405 0.0147", "Zr": "0.9900 0.2426 0.2455; 0.0184 0.5125 0.0050; 0.9949 0.7393 0.7379; 0.2512 0.0161 0.2549; 0.2301 0.0085 0.7536; 0.2659 0.2454 0.0055; 0.2346 0.5057 0.7482; 0.2564 0.7437 0.9960; 0.5187 0.0087 0.9963; 0.5188 0.0089 0.4985; 0.4802 0.7429 0.7465; 0.7416 0.0104 0.2413; 0.7290 0.5004 0.2519; 0.7353 0.5077 0.7570; 0.7620 0.7439 0.5046", "O": "0.1377 0.1199 0.1273; 0.1218 0.1444 0.3759; 0.1332 0.1408 0.6231; 0.1218 0.1600 0.8715; 0.0690 0.4116 0.1752; 0.1826 0.4059 0.4451; 0.0649 0.4099 0.6817; 0.1861 0.4157 0.9348; 0.1047 0.6839 0.1146; 0.1151 0.6349 0.3735; 0.1350 0.6439 0.6202; 0.1143 0.6380 0.8682; 0.1681 0.8971 0.3996; 0.0691 0.9065 0.6613; 0.1447 0.8988 0.9152; 0.3964 0.1031 0.1281; 0.3717 0.1097 0.3793; 0.3863 0.1049 0.6275; 0.3663 0.1055 0.8785; 0.3160 0.3293 0.1864; 0.4356 0.3395 0.4347; 0.3172 0.3363 0.6839; 0.4334 0.3399 0.9293; 0.3774 0.6120 0.1179; 0.3687 0.6053 0.3729; 0.3817 0.6064 0.6209; 0.3638 0.6082 0.8710; 0.3135 0.8478 0.1681; 0.4234 0.8486 0.4161; 0.3152 0.8434 0.6674; 0.4220 0.8492 0.9186; 0.6386 0.1433 0.1230; 0.6212 0.1426 0.3722; 0.6348 0.1464 0.6238; 0.6188 0.1443 0.8735; 0.5620 0.4103 0.1781; 0.6808 0.4079 0.4314; 0.5661 0.4123 0.6849; 0.6836 0.4151 0.9351; 0.6259 0.6397 0.1301; 0.6135 0.6463 0.3774; 0.6349 0.6422 0.6296; 0.6091 0.6467 0.8806; 0.5827 0.8937 0.1648; 0.6831 0.9075 0.4221; 0.5725 0.9067 0.6733; 0.6952 0.9089 0.9235; 0.8893 0.1117 0.1186; 0.8709 0.1034 0.3706; 0.8841 0.1061 0.6193; 0.8683 0.1094 0.8687; 0.8154 0.3367 0.1801; 0.9316 0.3381 0.4267; 0.8148 0.3415 0.6761; 0.9267 0.3537 0.9205; 0.8690 0.5978 0.1315; 0.8642 0.6021 0.3804; 0.8867 0.6040 0.6293; 0.8676 0.6489 0.8843; 0.8510 0.8521 0.1572; 0.9268 0.8410 0.4230; 0.8246 0.8446 0.6816"}}, "run_times": ["one phase's search with PET-MAD, and its r²SCAN+rVV10 relaxations in our DFT code, 5 runs (94 atoms): 1,218 to 2,500 s each on 4 vCPUs (AMD EPYC).", "one phase's search with PET-MAD, and its r²SCAN+rVV10 relaxations in our DFT code, 5 runs (94 atoms): 1,594 to 3,925 s each on 8 vCPUs (AMD EPYC).", "tighter r²SCAN+rVV10 relaxations of the phases in our DFT code, 6 runs (94 atoms): 50 to 104 s each on 8 vCPUs (AMD EPYC 9755, Intel Xeon).", "one phase's r²SCAN+rVV10 relaxations in our DFT code as a clamped film, with starts and steps from PET-MAD, 5 runs (94 atoms): 204 to 529 s each on 8 vCPUs (AMD EPYC, AMD EPYC 9755, Intel Xeon).", "r²SCAN+rVV10 single points in our DFT code, with a search for lower electronic states and Bader charges (94 atoms): 2,092 s on 8 vCPUs (AMD EPYC 9755).", "the phases, bands and saddle relaxed again in r²SCAN, in our DFT code, with steps from PET-MAD (94 atoms): 2,116 s on 8 vCPUs (AMD EPYC 9755).", "tighter r²SCAN relaxations of the phases in our DFT code (94 atoms): 306 s on 8 vCPUs (AMD EPYC 9755).", "r²SCAN single points in our DFT code, with a search for lower electronic states (94 atoms): 775 s on 8 vCPUs (AMD EPYC 9755).", "the phases, bands and saddle relaxed again in PBEsol, in our DFT code, with steps from PET-MAD (94 atoms): 1,451 s on 8 vCPUs (AMD EPYC 9755).", "tighter PBEsol relaxations of the phases in our DFT code (94 atoms): 213 s on 8 vCPUs (AMD EPYC 9755).", "PBEsol single points in our DFT code, with a search for lower electronic states (94 atoms): 234 s on 8 vCPUs (AMD EPYC 9755).", "the phases, bands and saddle relaxed again in LDA, in our DFT code, with steps from PET-MAD (94 atoms): 2,360 s on 8 vCPUs (AMD EPYC 9755).", "tighter LDA relaxations of the phases in our DFT code (94 atoms): 233 s on 8 vCPUs (AMD EPYC 9755).", "LDA single points in our DFT code, with a search for lower electronic states (94 atoms): 187 s on 8 vCPUs (AMD EPYC 9755).", "HSE06 single points in our DFT code, with a search for lower electronic states (94 atoms): 72 s on one H100."]}